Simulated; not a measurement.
{"formula": "Mg3Ti2O7", "space_group": "Cmc2_1", "property": "Pockels effect", "method": {"name": "r²SCAN perturbation theory for χ⁽²⁾, the Raman tensors, the Born charges and the vibrations at Γ, in a clamped cell at 0 K and at low optical frequency", "program": "The DFT code, with our own scripts for combining those by Veithen, Gonze and Ghosez's formula", "known_error": "In our tests on ten bulk crystals with gaps over 1.5 eV in r²SCAN, a main entry was typically 16% from the measured one and 0.6 to 1.3 times it, but three or four times off against films of AlN and GaN, and other entries were rougher."}, "notes": ["r is in Voigt's notation, with x, y and z along a, b and c. Symmetry gives the entries that aren't listed, and all change sign in the inverted crystal.", "Each largest value is over all polarisations of the light and directions of the field. The field's sense, which isn't given, is the one that makes r positive, and its parts' signs follow that.", "A field E changes the refractive index n by −n³rE/2.", "The remaining notes are on the crystal's structure and ground state.", "In a wide-gap oxide of Ti, V, Nb, Ta, Mo or W, the gap in r²SCAN is typically 0 to 15% below the measured edge of absorption, by our tests."], "values": {"largest_r_pm_per_V": 28.9, "largest_n3r_pm_per_V": 298, "largest_n3r_over_the_permittivity_along_the_field_pm_per_V": 7.68, "of_the_largest_r": {"light_polarised": "along c", "field": "along c", "electrons_part_pm_per_V": 2.15, "ions_part_pm_per_V": 26.7, "clamped_permittivity_along_the_field": 38.8, "vibrations_that_give_most": [{"frequency_cm-1": 220, "part_pm_per_V": 12.3, "kinetic_energy": "44% on Ti, 38% on O and 18% on Mg"}, {"frequency_cm-1": 121, "part_pm_per_V": 4.95, "kinetic_energy": "40% on Mg, 35% on O and 25% on Ti"}, {"frequency_cm-1": 328, "part_pm_per_V": 4.79, "kinetic_energy": "51% on O, 30% on Ti and 19% on Mg"}]}, "r_pm_per_V": {"r33": 28.9, "r42": 14.1, "r23": 11.0, "r13": 4.89, "r51": 0.81}, "electrons_parts_pm_per_V": {"r33": 2.15, "r42": 0.53, "r23": 0.52, "r13": 0.12, "r51": 0.11}, "ions_parts_pm_per_V": {"r33": 26.7, "r42": 13.5, "r23": 10.5, "r13": 4.77, "r51": 0.7}, "refractive_indices_for_light_polarised": {"along a": 2.124, "along b": 2.192, "along c": 2.177}}, "structure": {"cell": {"a": 17.729, "b": 5.131, "c": 5.316}, "sites": [["Mg", "4a", 0, 0.2411, 0], ["Mg", "8b", 0.1945, 0.2566, 0.1171], ["Ti", "8b", 0.1061, 0.2579, 0.5587], ["O", "4a", 0, 0.1358, 0.6073], ["O", "8b", 0.0798, 0.422, 0.2179], ["O", "8b", 0.1324, 0.0626, 0.8476], ["O", "8b", 0.2062, 0.3721, 0.4913]], "relaxed_in": "r²SCAN", "starting_structure": "a calculated one from the Alexandria database"}, "ground_state": {"method": "r²SCAN", "program": "dft", "energy_above_hull_meV_per_atom": 72, "magnetic_order": "none"}, "notes_on_the_results": {"notes": ["The electrons' response keeps r²SCAN's own gap, which is about 3.4 eV on its k-mesh, though a mesh can miss the band edges. The cell is clamped, as above its acoustic resonances, so the part that a piezoelectric strain adds is left out.", "The product n³r is largest for about the same light and field as r.", "The ratio of n³r to the clamped permittivity along the field is largest for about the same light and field as r."]}, "run_times": {"this_property": ["r²SCAN DFPT Raman tensors and χ⁽²⁾ with their ground state (24 atoms, 3×3×3 k-mesh, 4×4×4 k-mesh for the density and further k-points of its own for the field's response): 2.2 min on 16 vCPUs (AMD EPYC).", "r²SCAN DFPT Γ-point phonons, permittivity and Born charges with their ground state (24 atoms, 36 k-points, further k-points of its own for the field's response): 60 s on 16 vCPUs (AMD EPYC).", "r²SCAN DFPT Γ-point phonons with their ground state (24 atoms, 189 k-points): 2.1 min on 16 vCPUs (AMD EPYC).", "Together these used 85 vCPU-minutes."]}}